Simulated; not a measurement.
{"formula": "BaSc4Si5O17", "space_group": "P2_1/m", "property": "surface energy and band edges", "of": {"face": "(0 1 0)", "termination": "half a plane of O, with ScO at 0.71 Å beneath it as cut"}, "method": {"name": "r²SCAN on a slab, with HSE06 for the band edges that are marked so", "program": "dft", "known_error": "In our tests on ten faces, ionisation energies were on average 0.4 eV off in HSE06 and 0.8 in r²SCAN, and up to 1.1 and 1.7 too low (MgO), and seven faces' affinities 0.3 and 0.4 eV off on average, and up to 0.9 and 1.2; the surface energy is untested."}, "notes": ["The cut parts groups that share a corner in the crystal, and leaves the bridging O on only one of them. Such a face may bond again in a way that wasn't found, and lie much lower.", "The band edges are the crystal's own, and leave out the face's states in the gap.", "The cut leaves half of one plane on each side, and a face that ends in a whole plane can have very different values.", "The cut breaks 12.0 Sc–O (2.11 to 2.19 Å) and 3.0 Si–O (1.60 Å) bonds per nm², for the two new faces together.", "The slab is bare and stoichiometric. A learned potential (PET-OMat) chose its cut and starting positions, from which r²SCAN relaxed it, with its middle held. A reconstruction may have been missed.", "The remaining notes are on the crystal's structure and ground state.", "The gap in r²SCAN is typically 20 to 30% too narrow, by our tests."], "caution": "Some of these results are doubtful; see the notes after them.", "structure": {"cell": {"a": 5.311, "b": 19.442, "c": 6.601, "beta": 107.36}, "sites": [["Ba", "2e", 0.2332, 0.25, 0.3081], ["Sc", "4f", 0.3062, 0.0372, 0.6131], ["Sc", "4f", 0.3615, 0.6597, 0.0348], ["Si", "2e", 0.0568, 0.25, 0.7724], ["Si", "4f", 0.1976, 0.063, 0.0885], ["Si", "4f", 0.2343, 0.6319, 0.5065], ["O", "2a", 0, 0, 0], ["O", "2e", 0.3616, 0.25, 0.9154], ["O", "2e", 0.8431, 0.25, 0.9033], ["O", "4f", 0.0145, 0.1833, 0.616], ["O", "4f", 0.0251, 0.1303, 0.0968], ["O", "4f", 0.0898, 0.5596, 0.5221], ["O", "4f", 0.3743, 0.0746, 0.9253], ["O", "4f", 0.3768, 0.6687, 0.73], ["O", "4f", 0.386, 0.036, 0.3191], ["O", "4f", 0.4296, 0.6274, 0.3568]], "relaxed_in": "r²SCAN", "starting_structure": "a guess, made by putting other elements into another crystal's structure, and relaxing or resizing it with learned potentials", "slab": {"atoms": 216, "thickness_A": 38.9, "surface_cell": {"a": 7.13, "b": 9.63, "gamma": 77.1}}}, "values": {"surface_energy_J_per_m2": 1.43, "ionisation_energy_eV": 7.94, "electron_affinity_eV": 2.93, "ionisation_energy_hse06_eV": 8.75, "electron_affinity_hse06_eV": 2.3, "gap_at_face_eV": 3.88, "filled_surface_states_above_valence_top_eV": 1.12, "tensile_surface_stress_averaged_over_directions_N_per_m": 1.3, "outer_atoms_move_out_from_slab_middle_A": {"O": 0.04}}, "ground_state": {"method": "r²SCAN", "program": "dft", "energy_above_hull_meV_per_atom": 0, "magnetic_order": "none"}, "notes_on_the_results": {"notes": ["Relaxing forms new Si–O bonds of 1.79 Å in place of severed ones.", "It moves O atoms by up to 1.2 Å, so the values are of a face that has rearranged, and may no longer end as it was cut.", "Another cut of this face, which the learned potential puts about as low or lower, wasn't calculated to the end or failed a check."]}, "run_times": {"this_property": ["The learned potential PET-OMat, first guess at the structure, which DFT may not use (54 atoms): 12 s on 4 vCPUs (Intel Xeon).", "The learned potential PET-OMat, screening and relaxations of candidate slabs, 5 runs: from 9 s (at most 128 atoms) to 21 min (at most 200 atoms, 8 faces) on 16 vCPUs, summing to 45 min.", "r²SCAN relaxation in a fixed cell, 6 runs (cell with vacuum): from 45 s (108 atoms, 4 k-points, 6 steps) to 4.1 min (162 atoms, 3 k-points, 7 steps) on 16 vCPUs, summing to 10 min.", "r²SCAN single point, 15 runs: from 17 s (108 atoms, 18 k-points) to 12 min (216 atoms, 8 k-points, cell with vacuum) on 16 vCPUs, summing to 34 min.", "r²SCAN single point (216 atoms, 54 k-points, cell with vacuum): 20 min on 32 vCPUs (Intel Xeon).", "r²SCAN single point with band energies, 4 runs: from 12 s (54 atoms, 12 k-points, bands at 1 k-point) to 8.4 min (216 atoms, 8 k-points, bands at 10 k-points, cell with vacuum) on 16 vCPUs (Intel Xeon), summing to 20 min.", "r²SCAN single point with band energies (54 atoms, 10 k-points, bands at 1 k-point): 25 s on 4 vCPUs (Intel Xeon).", "HSE06 single point with band energies (54 atoms, 10 k-points, bands at 4 k-points): 31 s on 32 vCPUs (AMD EPYC).", "HSE06 single point, 3 runs (cell with vacuum): from 5.6 min (108 atoms, 4 k-points) to 8.8 min (108 atoms, 3 k-points) on 16 vCPUs (Intel Xeon), summing to 20 min.", "Together these used 46 vCPU-hours.", "These runs were for 4 cuts of its faces together."]}}